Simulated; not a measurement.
{"formula": "AcMgOsO6", "space_group": "P312", "property": "magnetic ordering temperature, exchange couplings and magnons", "method": {"name": "r²SCAN fit to collinear orders' energies, with a classical Monte Carlo", "program": "The DFT code and UppASD 6.0.2", "known_error": "On insulators in our tests, it came within a quarter of the measured ordering temperature for 8 of 17, and was mostly too high."}, "notes": ["These values belong to the calculated collinear order, which may well not be the real one, and another order would have others.", "The couplings are from the energies of collinear orders, with the relaxed crystal held. 16 runs were made, in cells of up to 36 atoms. The k-meshes have 72 to 196 points.", "The Curie–Weiss temperature is much rougher than an ordering temperature, and can have the wrong sign where couplings compete.", "A coupling's neighbours are the number of such pairs that an atom of its first site has, on average.", "With the same couplings, quantum spins S would have mean-field and Curie–Weiss temperatures (S + 1)/S times as large as these classical ones.", "The values leave out spin–orbit coupling.", "The remaining notes are on the crystal's structure and ground state.", "The magnetic orders were compared without spin–orbit coupling, which is strong on Os, and can change which is lowest.", "r²SCAN can choose the wrong magnetic order, or give one to a crystal that really has none."], "caution": "Some of these results are doubtful; see the notes after them.", "structure": {"cell": {"a": 5.234, "c": 5.278}, "sites": [["Mg", "1a", 0, 0, 0], ["Ac", "1d", "1/3", "2/3", 0.5], ["Os", "1e", "2/3", "1/3", 0], ["O", "6l", 0.357, 0.0562, 0.7961]], "relaxed_in": "r²SCAN", "starting_structure": "a calculated one from the Alexandria database"}, "values": {"neel_temperature_K": 51, "mean_field_temperature_K": 81, "curie_weiss_temperature_K": 67, "model_keeps_the_order": true, "magnon_bandwidth_meV": 61, "fastest_magnon_speed_km_per_s": 5.5, "slowest_magnon_speed_km_per_s": 2.9, "mean_spins_with_what_they_induce_μB": {"Os": 1.0}, "chief_couplings": [{"pair": "Os–Os", "distance_Å": 5.23, "neighbours": 6, "spins": "parallel", "J_meV": 3.19}, {"pair": "Os–Os", "distance_Å": 5.28, "neighbours": 2, "spins": "opposed", "J_meV": -3.94}, {"pair": "Os–Os", "distance_Å": 7.43, "neighbours": 6, "spins": "opposed", "J_meV": 1.01}]}, "ground_state": {"method": "r²SCAN", "program": "dft", "energy_above_hull_meV_per_atom": 9, "magnetic_order": "antiferromagnetic", "kind_of_order_is_decided_in_this_method": false}, "notes_on_the_results": {"notes": ["They are fitted to E = −Σ J e·e over pairs of unit vectors, so a positive J favours parallel spins. There are 5 couplings, out to 9.1 Å, which take in those of longer bonds. Of the couplings, 2 are too small to tell from none, and taken as none. The fit misses the energies by 0.58 meV per spin, where those energies span 18 meV per spin. So large a misfit could hide weak couplings that matter, so the results are rough. In this method it is a metal, whose couplings can reach much further than these cells show, so the fit is rougher than an insulator's.", "All of one atom's couplings add up to: Os +21.0 meV. In such a sum each counts as positive where it favours this order. In the model, parallel spins lie 1.8 meV per spin above this order, with the structure held.", "In the model this order is stable against every small turn, so no spiral, canting or other order lies lower.", "Moments this small change their size as they turn, which the model leaves out, so the temperatures may be wrong by a factor of two or more.", "The magnons are from linear spin-wave theory without anisotropy. The higher magnons would be broadened by the electrons' spin flips. The model holds these small moments at a fixed size, so its magnons may be far off.", "The remaining notes are on the crystal's structure and ground state.", "The magnetic order is undecided, since the lowest states are too close to rank with confidence.", "The Os ions lie on a symmetry axis and, by a rough count from the net moment, may have their d level partly filled. Uniform strains that split it led to no clearly lower state, but no run started from a Jahn–Teller distortion that alternates from ion to ion. So r²SCAN could have missed a gap that needs such a distortion, or an order of the orbitals or charges.", "Without a U, the gap in r²SCAN of a compound with moments on an open d shell can be several times too narrow."]}, "run_times": {"this_property": ["r²SCAN single point, 16 runs (spin-polarised): from 27 s (18 atoms, 196 k-points) to 5.2 min (36 atoms, 72 k-points) on 16 vCPUs (Intel Xeon), summing to 40 min.", "UppASD, classical Heisenberg Monte Carlo temperature scan with the model's ground state and spin waves (2 spins and 14 couplings per cell, supercells of some thousands of spins): 15 s on 16 vCPUs (Intel Xeon).", "Together these used 11 vCPU-hours."]}}